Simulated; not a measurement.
{"formula": "Ca2Au4In3", "space_group": "Cmce", "property": "orbital make-up of the electronic states", "method": {"name": "r²SCAN, with Löwdin's projections of the states", "program": "our DFT code", "known_error": "In our tests on 61 crystals, our DFT code and VASP agreed within 0.05 eV on a centre and 1 point on a share nine times in ten, but another choice of orbitals often changes a share by 10 to 60% of itself, and typically moves a centre by 0.1 eV, or by 0.3 for an early metal's d and 0.7 for a metal's p."}, "notes": ["Our DFT code projects the states on free atoms' orbitals, made orthogonal by Löwdin's method, and our own script averages over energy, so counts and shares are approximate.", "A shell's centre is the mean energy of the middle 80% of its filled states, over all its element's atoms, and its marks are the means around their 10% and 90% points. Its count includes its share of the bonds, so a formally empty shell has one too.", "Energies are from the Fermi level, and states are counted down to −12 eV, or −17 for In 5s and In 5p. A shell may have gaps between its marks, so its centre is a mean and needn't be a level. Weight in a distant band can pull a mark far out, and the centre too.", "Densities of states are of both spins, and are converged to about 5%, except beside narrow peaks and in dips. Those at the Fermi level are averaged over about 0.1 eV, so beside a steep edge they take in its tail.", "The rest of the states lies in shells that aren't named, such as most elements' outer s, or in no orbital, as between the atoms. Most metals' empty p shells aren't projected on, so their neighbours' counts and shares take in part of that weight.", "The empty d shell of Ca is projected on for the shares, and not for the counts.", "The d shell of Ca is wide enough to take in part of the neighbours' states, so its weight at the Fermi level can be too high.", "These states are calculated without spin–orbit coupling, which would split Au 5d and In 5p."], "values": {"filled_shells": {"Au 5d": {"electrons_per_atom": 9.7, "centre_eV": -4.88, "lower_mark_eV": -5.8, "upper_mark_eV": -3.8}, "In 5s": {"electrons_per_atom": 1.4, "centre_eV": -5.85, "lower_mark_eV": -8.6, "upper_mark_eV": -1.3}, "In 5p": {"electrons_per_atom": 2.6, "centre_eV": -3.21, "lower_mark_eV": -6.7, "upper_mark_eV": -0.4}}, "states_at_the_fermi_level_per_eV_per_atom": 0.39, "mean_states_per_eV_per_atom_in_ranges_from_the_fermi_level": {"−1.5 to 0 eV": 0.37, "−0.3 to 0 eV": 0.39, "0 to 0.3 eV": 0.37, "0 to 1.5 eV": 0.38}, "shares_at_the_fermi_level_percent": {"In 5p": 43, "Ca 3d": 20, "Au 5d": 9, "In 5s": 6, "the rest": 22}, "states_at_the_fermi_level_per_eV_per_atom_of_its_element": {"Ca 3d": 0.35, "Au 5d": 0.074, "In 5s": 0.072, "In 5p": 0.51}}, "structure": {"cell": {"a": 6.135, "b": 16.891, "c": 7.837}, "sites": [["Ca", "8f", 0, 0.0996, 0.4031], ["Au", "8e", 0.25, 0.4345, 0.25], ["Au", "8f", 0, 0.1685, 0.031], ["In", "4a", 0, 0, 0], ["In", "8e", 0.25, 0.2665, 0.25]], "relaxed_in": "r²SCAN", "starting_structure": "a calculated one from the Alexandria database"}, "ground_state": {"method": "r²SCAN", "program": "our DFT code", "energy_above_hull_meV_per_atom": 44, "magnetic_order": "none"}, "notes_on_the_results": {"notes": ["Within 1.5 eV of the Fermi level the density of states, per eV and atom and averaged over about 0.1 eV, is highest (0.47) at the upper end of that range. Within 1.5 eV of the Fermi level it is lowest (0.27) at the lower end of that range."]}, "run_times": {"this_property": ["Our DFT code, r²SCAN single point with density of states, 2 runs (18 atoms, 180 k-points, 1,296-point k-mesh for the density of states): 1.8 to 2.5 min each on 16 vCPUs (Intel Xeon).", "Of these, the runs added for the analysis of the shells (methods run: r²SCAN) used 28 vCPU-minutes.", "Of these, the runs added for the analysis of the Fermi level (methods run: r²SCAN) used 39 vCPU-minutes.", "A calculation may also rest on runs that weren't added for it."]}}